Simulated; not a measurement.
{"formula": "Ca3Au2Ge4", "space_group": "C2/m", "property": "orbital make-up of the electronic states", "method": {"name": "r²SCAN, with Löwdin's projections of the states", "program": "our DFT code", "known_error": "In our tests on 61 crystals, our DFT code and VASP agreed within 0.05 eV on a centre and 1 point on a share nine times in ten, but another choice of orbitals often changes a share by 10 to 60% of itself, and typically moves a centre by 0.1 eV, or by 0.3 for an early metal's d and 0.7 for a metal's p."}, "notes": ["Our DFT code projects the states on free atoms' orbitals, made orthogonal by Löwdin's method, and our own script averages over energy, so counts and shares are approximate.", "A shell's centre is the mean energy of the middle 80% of its filled states, over all its element's atoms, and its marks are the means around their 10% and 90% points. Its count includes its share of the bonds, so a formally empty shell has one too.", "Energies are from the Fermi level, and states are counted down to −12 eV, or −17 for Ge 4s and Ge 4p. A shell may have gaps between its marks, so its centre is a mean and needn't be a level. Weight in a distant band can pull a mark far out, and the centre too.", "Densities of states are of both spins, and are converged to about 5%, except beside narrow peaks and in dips. Those at the Fermi level are averaged over about 0.1 eV, so beside a steep edge they take in its tail.", "The rest of the states lies in shells that aren't named, such as most elements' outer s, or in no orbital, as between the atoms. Most metals' empty p shells aren't projected on, so their neighbours' counts and shares take in part of that weight.", "The empty d shell of Ca is projected on for the shares, and not for the counts.", "The d shell of Ca is wide enough to take in part of the neighbours' states, so its weight at the Fermi level can be too high.", "These states are calculated without spin–orbit coupling, which would split Au 5d."], "values": {"filled_shells": {"Au 5d": {"electrons_per_atom": 9.7, "centre_eV": -5.23, "lower_mark_eV": -6.3, "upper_mark_eV": -4.0}, "Ge 4s": {"electrons_per_atom": 1.5, "centre_eV": -8.78, "lower_mark_eV": -11.0, "upper_mark_eV": -3.0}, "Ge 4p": {"electrons_per_atom": 3.4, "centre_eV": -2.91, "lower_mark_eV": -6.9, "upper_mark_eV": -0.6}}, "states_at_the_fermi_level_per_eV_per_atom": 0.4, "mean_states_per_eV_per_atom_in_ranges_from_the_fermi_level": {"−1.5 to 0 eV": 0.42, "−0.3 to 0 eV": 0.38, "0 to 0.3 eV": 0.39, "0 to 1.5 eV": 0.31}, "shares_at_the_fermi_level_percent": {"Ge 4p": 51, "Ca 3d": 30, "Au 5d": 5, "Ge 4s": 3, "the rest": 10}, "states_at_the_fermi_level_per_eV_per_atom_of_its_element": {"Ca 3d": 0.37, "Au 5d": 0.097, "Ge 4s": 0.026, "Ge 4p": 0.46}}, "structure": {"cell": {"a": 11.35, "b": 4.304, "c": 8.574, "beta": 101.13}, "sites": [["Ca", "2a", 0, 0, 0], ["Ca", "4i", 0.3333, 0, 0.3335], ["Au", "4i", 0.3912, 0, 0.7198], ["Ge", "4i", 0.0535, 0, 0.3908], ["Ge", "4i", 0.2805, 0, 0.9435]], "relaxed_in": "r²SCAN", "starting_structure": "a calculated one from the Alexandria database"}, "ground_state": {"method": "r²SCAN", "program": "our DFT code", "energy_above_hull_meV_per_atom": 30, "magnetic_order": "none"}, "notes_on_the_results": {"notes": ["Within 1.5 eV of the Fermi level the density of states, per eV and atom and averaged over about 0.1 eV, is highest (0.50) at the lower end of that range. Within 1.5 eV of the Fermi level it is lowest (0.20) at +0.75 eV."]}, "run_times": {"this_property": ["Our DFT code, r²SCAN single point with density of states, 2 runs (9 atoms, 405 k-points, 2,048-point k-mesh for the density of states): 41 to 44 s each on 16 vCPUs (AMD EPYC).", "Of these, the runs added for the analysis of the shells (methods run: r²SCAN) used 11 vCPU-minutes.", "Of these, the runs added for the analysis of the Fermi level (methods run: r²SCAN) used 12 vCPU-minutes.", "A calculation may also rest on runs that weren't added for it."]}}